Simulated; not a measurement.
{"formula": "MnSn3(PO4)4", "space_group": "Pm", "property": "magnetic ordering temperature, exchange couplings and magnons", "method": {"name": "r²SCAN+U (U = 1.7 eV on Mn) fit to collinear orders' energies, with a classical Monte Carlo", "program": "The DFT code and UppASD 6.0.2", "known_error": "On oxides and fluorides with a U it was mostly too low, and came within a quarter of the measured ordering temperature for 7 of 9 in our first test but only 1 of 11 in a second, where it gave 0.1 to 2 times the measured one, and it was far too high for a ferromagnetic iodide."}, "notes": ["The couplings are from the energies of collinear orders, with the relaxed crystal held. 14 runs were made, in cells of up to 48 atoms. The k-meshes have 16 to 20 points.", "The magnons are from linear spin-wave theory without anisotropy.", "The Curie–Weiss temperature is much rougher than an ordering temperature, and can have the wrong sign where couplings compete.", "A coupling's neighbours are the number of such pairs that an atom of its first site has, on average.", "With the same couplings, quantum spins S would have mean-field and Curie–Weiss temperatures (S + 1)/S times as large as these classical ones.", "With a U the couplings and magnons may still be too strong. Classical spins order too low, which can hide that in the temperature.", "The values leave out spin–orbit coupling.", "The remaining notes are on the crystal's structure and ground state.", "In our tests on oxides of divalent Mn or Ni, the gap in r²SCAN with a U was mostly too narrow, by up to 1.8 eV.", "r²SCAN+U can choose the wrong magnetic order, or give one to a crystal that really has none."], "caution": "Some of these results are doubtful; see the notes after them.", "values": {"neel_temperature_K": 3.3, "mean_field_temperature_K": 8.4, "curie_weiss_temperature_K": -8.3, "model_keeps_the_order": true, "magnon_bandwidth_meV": 0.87, "fastest_magnon_speed_km_per_s": 0.68, "slowest_magnon_speed_km_per_s": 0.04, "mean_spins_with_what_they_induce_μB": {"Mn": 5.0}, "chief_couplings": [{"pair": "Mn–Mn", "distance_Å": 5.03, "neighbours": 2, "spins": "opposed", "J_meV": -0.29}, {"pair": "Mn–Mn", "distance_Å": 6.08, "neighbours": 2, "spins": "opposed", "J_meV": -0.79}, {"pair": "Mn–Mn", "distance_Å": 7.89, "neighbours": 4, "spins": "parallel", "J_meV": 0.0}, {"pair": "Mn–Mn", "distance_Å": 10.25, "neighbours": 2, "spins": "opposed", "J_meV": 0.0}]}, "structure": {"cell": {"a": 5.027, "b": 6.075, "c": 10.253, "beta": 89.97}, "sites": [["Mn", "1a", 0.0213, 0, -0.0004], ["Sn", "1a", 0.3587, 0, 0.4864], ["Sn", "1b", 0.5253, 0.5, 0.0615], ["Sn", "1b", 0.8657, 0.5, 0.5604], ["P", "1a", 0.5523, 0, 0.1876], ["P", "1a", 0.7713, 0, 0.6761], ["P", "1b", 0.0967, 0.5, 0.8861], ["P", "1b", 0.3445, 0.5, 0.3522], ["O", "1a", 0.0462, 0, 0.6095], ["O", "1a", 0.2576, 0, 0.1679], ["O", "1a", 0.6222, 0, 0.3351], ["O", "1a", 0.7992, 0, 0.8209], ["O", "1b", 0.1446, 0.5, 0.7433], ["O", "1b", 0.2606, 0.5, 0.208], ["O", "1b", 0.6413, 0.5, 0.3644], ["O", "1b", 0.7955, 0.5, 0.9175], ["O", "2c", 0.24, 0.3037, 0.9573], ["O", "2c", 0.2113, 0.2967, 0.42], ["O", "2c", 0.5975, 0.192, 0.616], ["O", "2c", 0.6952, 0.2004, 0.1195]], "relaxed_in": "r²SCAN+U (U = 1.7 eV on Mn)", "starting_structure": "a calculated one from the Alexandria database"}, "ground_state": {"method": "r²SCAN+U", "program": "dft", "energy_above_hull_meV_per_atom": 100, "magnetic_order": "antiferromagnetic"}, "notes_on_the_results": {"notes": ["They are fitted to E = −Σ J e·e over pairs of unit vectors, so a positive J favours parallel spins. There are 4 couplings, out to 10.3 Å, which take in those of longer bonds. The fit misses the energies by 0.00 meV per spin, where those energies span 2.2 meV per spin.", "All of one atom's couplings add up to: Mn +2.16 meV. In such a sum each counts as positive where it favours this order. In the model, parallel spins lie 2.2 meV per spin above this order, with the structure held.", "In the model this order is stable against every small turn, so no spiral, canting or other order lies lower.", "In one direction its order has next to no stiffness, since its layers or chains are hardly coupled or since couplings cancel, and a lone layer or chain of such spins never quite orders. So the Monte Carlo's figure is only an estimate: the temperature at which the order spreads across the finite sample that was simulated, or across one of its layers. Whether and where the real crystal orders would depend on its anisotropy and on quantum fluctuations, which are left out."]}, "run_times": {"this_property": ["r²SCAN+U single point, 14 runs (48 atoms, spin-polarised): from 10 s (16 k-points) to 21 s (18 k-points) on 16 vCPUs (AMD EPYC), summing to 4.1 min.", "UppASD, classical Heisenberg Monte Carlo temperature scan with the model's ground state and spin waves (2 spins and 10 couplings per cell, supercells of some thousands of spins): 22 s on 16 vCPUs (Intel Xeon).", "Together these used 71 vCPU-minutes."]}}